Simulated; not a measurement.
{"formula": "Ba5SrO6", "space_group": "C2/m", "property": "surface energy and band edges", "of": {"face": "(1 3 1)", "termination": "Ba5SrO6, with Ba5SrO6 at 2.74 Å beneath it as cut"}, "method": {"name": "r²SCAN on a slab, with HSE06 for the band edges that are marked so", "program": "dft", "known_error": "In our tests on ten faces, ionisation energies were on average 0.4 eV off in HSE06 and 0.8 in r²SCAN, and up to 1.1 and 1.7 too low (MgO), and seven faces' affinities 0.3 and 0.4 eV off on average, and up to 0.9 and 1.2; the surface energy is untested."}, "notes": ["The band edges are the crystal's own, and leave out the face's states in the gap.", "The cut breaks 11.1 Ba–O (2.71 to 2.85 Å) and 2.2 Sr–O (2.65 Å) bonds per nm², for the two new faces together.", "The slab is bare and stoichiometric. A learned potential (PET-OMat) chose its cut and starting positions, from which r²SCAN relaxed it, with its middle held. A reconstruction may have been missed.", "The remaining notes are on the crystal's structure and ground state.", "The gap in r²SCAN is typically 20 to 30% too narrow, by our tests."], "values": {"surface_energy_J_per_m2": 0.42, "ionisation_energy_eV": 3.39, "electron_affinity_eV": 0.87, "ionisation_energy_hse06_eV": 4.0, "electron_affinity_hse06_eV": 0.52, "filled_surface_states_above_valence_top_eV": 0.15, "tensile_surface_stress_averaged_over_directions_N_per_m": 1.5, "outer_atoms_move_out_from_slab_middle_A": {"O": {"least": -0.21, "greatest": -0.11}, "Ba": 0.01, "Sr": -0.18}}, "structure": {"cell": {"a": 6.717, "b": 11.636, "c": 6.706, "beta": 109.49}, "sites": [["Ba", "2a", 0, 0, 0], ["Ba", "4g", 0, 0.3355, 0], ["Ba", "4h", 0, 0.1672, 0.5], ["Sr", "2d", 0, 0.5, 0.5], ["O", "4i", 0.2611, 0, 0.7452], ["O", "8j", 0.2415, 0.3398, 0.7439]], "relaxed_in": "r²SCAN", "starting_structure": "a calculated one from the Alexandria database", "slab": {"atoms": 72, "thickness_A": 16.4, "surface_cell": {"a": 8.66, "b": 10.96, "gamma": 108.4}}}, "ground_state": {"method": "r²SCAN", "program": "dft", "energy_above_hull_meV_per_atom": 13, "magnetic_order": "none"}, "run_times": {"this_property": ["The learned potential PET-OMat, first guess at the structure, which DFT may not use (12 atoms): 11 s on 4 vCPUs (AMD EPYC).", "The learned potential PET-OMat, screening and relaxations of candidate slabs, 3 runs (at most 128 atoms): from 35 s (1 face) to 3.4 min (17 faces) on 16 vCPUs, summing to 4.6 min.", "r²SCAN relaxation in a fixed cell, 5 runs (cell with vacuum): from 13 s (24 atoms, 9 k-points, 5 steps) to 37 s (72 atoms, 4 k-points, 5 steps) on 16 vCPUs (AMD EPYC), summing to 2.3 min.", "r²SCAN single point, 5 runs (cell with vacuum): from 13 s (48 atoms, 4 k-points) to 29 s (72 atoms, 6 k-points) on 16 vCPUs (AMD EPYC), summing to 1.7 min.", "r²SCAN single point, 4 runs: from 9 s (12 atoms, 45 k-points) to 37 s (36 atoms, 9 k-points, cell with vacuum) on 4 vCPUs (AMD EPYC), summing to 80 s.", "r²SCAN single point, 3 runs: from 11 s (12 atoms, 54 k-points) to 38 s (48 atoms, 6 k-points, cell with vacuum) on 4 vCPUs (Intel Xeon), summing to 62 s.", "r²SCAN single point with band energies, 3 runs (cell with vacuum): from 27 s (36 atoms, 9 k-points, bands at 20 k-points) to 81 s (72 atoms, 6 k-points, bands at 17 k-points) on 16 vCPUs (AMD EPYC), summing to 3.1 min.", "r²SCAN single point with band energies, 2 runs (12 atoms, bands at 1 k-point): 10 s (3×3×3 k-mesh) and 12 s (36 k-points) on 4 vCPUs (AMD EPYC).", "HSE06 single point with band energies (12 atoms, 36 k-points, bands at 1 k-point): 10 s on 16 vCPUs (AMD EPYC).", "HSE06 single point, 3 runs (4 k-points, cell with vacuum): from 15 s (24 atoms) to 3.8 min (48 atoms) on 16 vCPUs (AMD EPYC), summing to 5.5 min.", "r²SCAN relaxation in a fixed cell (48 atoms, 4 k-points, cell with vacuum, 5 steps): 55 s on 4 vCPUs (Intel Xeon).", "Together these used 4.9 vCPU-hours.", "These runs were for 3 cuts of its faces together."]}}